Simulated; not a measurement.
{"title": "A matched pair for the selective deposition of HfO₂: Hf(OtBu)₄, with no inhibitor, on Mo(110) and on HfO₂", "precursor": "Hf(OtBu)₄ [tetrakis(tert-butoxo)hafnium]", "series": ["Selective deposition: Hf(OtBu)₄ [tetrakis(tert-butoxo)hafnium], with no inhibitor, on two surfaces. The first is each member in turn, and the second is amorphous HfO₂ with 6.7 OH per nm²", "Selective deposition: each precursor, with no inhibitor, on two surfaces. The first is bare Mo(110), and the second is amorphous HfO₂ with 6.7 OH per nm²"], "method": "Plane-wave PAW DFT, on periodic slabs. Learned potentials quenched any glass and proposed the poses and paths, and r²SCAN+rVV10 refined the lowest, so it gives the structures, bond lengths and charges. The other functionals' energies are single points on those structures, with hybrids only where the slab has a gap. A lower pose or path may exist, and only a few sorts of first reaction were searched.", "known_errors": "Such calculations failed our test of whether they predict a measured selectivity. A kinetic rule, which we fixed beforehand, turned their energies into a call of growth on one surface, on the other, or with no selectivity. It was right for 22 of 50 published cases (44%), where always saying “no selectivity” is right for 25. Of the 25 selective cases it got 6 and had 3 backwards, and it called 9 of the other 25 selective. Where all the functionals agreed it was right for 19 of 38. On 24 further cases it got 11, as does that same guess. This tests the slabs, the energies and that rule together, and says nothing of any one energy's accuracy. The simpler comparisons of rates that are given here weren't tested themselves, and neither they nor the methods' agreement should be read as a forecast of whether or where a film grows. Each surface is one small, ideal patch, which is taken to stay as it is. A rate is that of the most reactive site that was found, however scarce, so a face with few such sites can seem as reactive as one with many. Steps, grain boundaries, dirt, later reactions, the precursor's decomposition in the gas and the growth of nuclei are left out, so a ratio of first steps' rates isn't a film's selectivity. This method's transition states missed our check against measurements: r²SCAN+rVV10 put 18 of 19, mostly of small molecules on silicon and metals, lower against the gas than experiments do, and was off by 0.38 eV on average (76% of their mean size, or 3.7 decades in a rate at 250 °C), and rev-vdW-DF2 by 0.30 eV (59%). A second check judged r²SCAN+rVV10's mean errors by pass marks that we fixed beforehand. Its measurements are mostly of small molecules, and its desorptions mostly of weakly bound ones, near 200 K. The 55 free-energy barriers to desorption from metals were 22% off, mostly too high, which passes, but is no better than guessing one value for all (rev-vdW-DF2 was 30% off, mostly too low, and misses). Without Au and Ag r²SCAN+rVV10's error is 32%, which would miss. The 31 on bare oxides and graphite were 18% off, which passes (rev-vdW-DF2 was 29% off, and misses). The 20 prefactors of desorption were 1.5 decades off, mostly too high, which only just passes, but is no better than guessing one value for all. The 16 free-energy barriers to a first reaction on metals were 26% off, mostly too low, which misses (rev-vdW-DF2 was 26% off, mostly too low, and misses). The 14 free-energy barriers to a layer's decomposition on metals were 51% off, mostly too high, which misses, and is no better than guessing one value for all (rev-vdW-DF2 was 50% off, and misses). The worst was four times too high, in a perfect layer that left its fragments no free site, and 3 more layers gave no value. The 10 chances that a precursor reacts at a collision were 4.2 decades off, too high in 8, which misses, and is no better than guessing one value for all (rev-vdW-DF2 was 4.0 decades off, too high in 8, and misses). About half of those references are our estimates from the dose that saturates a face, whereas the calculation is for its best site. The 12 chances that H₂ or CH₄ reacts at a collision with a metal were 1.6 decades off, too high in 12, which passes (rev-vdW-DF2 was 1.0 decades off, too high in 10, and passes). The 43 full layers' densities were 27% off, which misses. On metals the outcome was right for 42 of 43 molecules that react on heating, and 18 of 27 that leave whole, which misses. Another 5 of its slowest cases hadn't ended. No rate was checked for a precursor of Mo, Ru or Hf, on a native oxide, or for any precursor on a layer.", "definitions": "Energies are electronic ones, in eV, with no zero-point term. A binding energy, a top and a reaction energy count from the surface and the molecule apart, and are negative where they lie lower. A reaction's top is its highest saddle, or what stands in for one, and its products may lie higher still. Its barrier is that top above the whole molecule's bound state, as it's given. No barrier was searched between that state and the gas or a path's start, so the desorption barrier is taken as the binding's size. A reaction's values are those of the site where its path was followed, and its product may lie lower at another. A table of the fastest reaction's rates takes each method's own fastest at each temperature. A star marks what is bound to the surface, and ·H a molecule or ligand that has taken up a hydrogen.", "rates": {"about": "Rates are by transition-state theory, from each named method's energies on r²SCAN+rVV10's structures, with a value for each temperature. The spread is the range of the methods' logarithms. rev-vdW-DF2 and optB88-vdW are close kin, so their agreement shows little. Gases are ideal, with their translation, rigid rotation, symmetry number and spin. Calculated vibrations are r²SCAN+rVV10's harmonic ones, of the whole molecule and of the surface's light atoms that it engages. A small imaginary one counts as real, and any under 50 cm⁻¹ is raised to that. Estimated vibrations come from a rule of ours, which turns a gas's rigid motions into soft vibrations and is fitted to calculated ones, so their prefactors are only typical ones. On 919 calculated states, most of them outside that fit, it misses the free energy's thermal part by 12% on average (about 13-fold in a rate at 280 °C), and by far more with bulky ligands, so it's shifted to match a like calculated state where there is one. Every site is taken to cover 0.2 nm², to match the calculated one, to ignore its neighbours and to trap each molecule that strikes it while it's empty. Desorption follows from that by detailed balance. “At once” marks a constant over kT/h, about 10¹³ s⁻¹, where this theory fails and no spread is given. A reaction's rate is how fast an unreacted site is converted for good, if that were its only reaction. A product can fall back until its by-product leaves, or until a further step uses it up, which is assumed to take a second. Only the time that a site spends unreacted is counted, so a rate can exceed that step's. An H atom that splits off an arriving molecule on a metal is assumed not to return. The rate includes the wait for a molecule, so it can't exceed the collisions, and methods that all reach that limit may still differ on the barrier. Tunnelling, other conformers and a weakly bound molecule's free gliding are left out, so the spread isn't the whole error. These are single steps on an ideal face, and not rates of growth.", "celsius": [150, 250, 350], "pressures_Pa": {"precursor": 10}}, "surfaces": {"Mo(110)": {"is": "bare Mo(110)", "work_function_eV": {"r²SCAN+rVV10": 4.75}}, "HfO₂": {"is": "amorphous HfO₂ with 6.7 OH per nm²", "note": "This is one patch of 1.2 nm² of one glass, whose sites differ from each other and from other patches'.", "slab's_band_edges_from_the_vacuum_eV": {"r²SCAN+rVV10": {"highest_filled": -5.68, "lowest_empty": -1.39}, "HSE06-D3(BJ)": {"highest_filled": -6.37, "lowest_empty": -1.07}}}}, "precursor_on_the_clean_surfaces": {"Mo(110)": {"cell": "1.54 nm², 88 atoms before the gas, 3×3 k-points and 540 eV", "whole_molecule": {"held_by": "4 bonds between its Hf and the face's Mo and 3 bonds between its O and the face's Mo", "shortest_distances_Å": {"its Hf to the face's Mo": 2.77, "its O to the face's Mo": 2.14}, "its_most_stretched_bond": "Hf–O, by 13%", "bader_charge_of_the_bound_molecule_e": -0.78, "binding_energy_eV": {"r²SCAN+rVV10": -3.23, "rev-vdW-DF2": -2.6, "optB88-vdW": -2.82, "spread": "0.63 eV (20%)"}, "vibrations": "calculated", "desorption": {"log10_prefactor_per_second_at_250_C": 23.9, "log10_rate_constant_per_second": {"r²SCAN+rVV10": [-15.4, -7.9, -2.8], "rev-vdW-DF2": [-8.0, -1.8, 2.3], "optB88-vdW": [-10.6, -3.9, 0.5], "spread": [7.4, 6.1, 5.1]}}}, "fastest_reaction_by_r²SCAN+rVV10_at_250_C": {"equation": "Hf(OtBu)₄ → Hf(OtBu)₃* + OtBu*", "doubts": ["Some of these results are doubtful; see the notes after them."], "sort": "scission of its Hf–OtBu bond", "lengths_at_its_top_Å": {"Hf–O, parting": 3.28}, "bader_charge_of_the_gas's_atoms_at_its_end_e": -0.81, "barrier_eV": {"r²SCAN+rVV10": 0.44, "rev-vdW-DF2": 0.39, "optB88-vdW": 0.39, "spread": "0.05 eV (11%)"}, "reaction_energy_eV": {"r²SCAN+rVV10": -3.85, "rev-vdW-DF2": -3.21, "optB88-vdW": -3.45, "spread": "0.64 eV (17%)"}, "vibrations": "calculated", "log10_prefactor_per_second_at_250_C": 13.6, "notes_on_the_results": {"doubts": ["Its reaction energy is that of a lower form of the product, to which no way was calculated."]}}, "log10_rate_of_the_fastest_reaction_per_site_per_second": {"r²SCAN+rVV10": [4.1, 4.0, 4.0], "rev-vdW-DF2": [4.1, 4.0, 4.0], "optB88-vdW": [4.1, 4.0, 4.0], "spread": [0.0, 0.0, 0.0]}, "other_reactions": [{"equation": "Hf(OtBu)₄ → C₁₆H₃₅HfO₄* + H*, by C–H scission", "r²SCAN+rVV10": {"reaction_energy_eV": -3.57}}]}, "HfO₂": {"cell": "2.39 nm², 210 atoms before the gas, 1×1 k-points and 540 eV", "whole_molecule": {"held_by": "2 bonds between its Hf and the face's O, 1 bond between its O and the face's Hf and 3 hydrogen bonds between its O and the face's H", "shortest_distances_Å": {"its Hf to the face's O": 2.16, "its O to the face's Hf": 2.27, "its O to the face's H": 1.61}, "its_most_stretched_bond": "Hf–O, by 17%", "bader_charge_of_the_bound_molecule_e": 0.02, "binding_energy_eV": {"r²SCAN+rVV10": -2.5, "rev-vdW-DF2": -1.85, "optB88-vdW": -2.44, "HSE06-D3(BJ)": -2.52, "ωB97M-V": -2.71, "spread": "0.86 eV (34%)"}, "vibrations": "calculated", "desorption": {"log10_prefactor_per_second_at_250_C": 25.4, "log10_rate_constant_per_second": {"r²SCAN+rVV10": [-3.1, 2.4, 6.1], "rev-vdW-DF2": [4.8, 8.7, 11.4], "optB88-vdW": [-2.4, 3.0, 6.5], "HSE06-D3(BJ)": [-3.2, 2.3, 6.0], "ωB97M-V": [-5.5, 0.4, 4.4], "spread": [10.3, 8.3, 7.0]}}}, "fastest_reaction_by_r²SCAN+rVV10_at_250_C": {"equation": "O–H* + Hf(OtBu)₄ → O–Hf(OtBu)₃* + tBuOH", "sort": "exchange of its OtBu with the face's O–H", "lengths_at_its_top_Å": {"O–H, parting": 1.21, "H–O, forming": 1.22, "Hf–O, forming": 2.18}, "barrier_eV": {"r²SCAN+rVV10": 0.43, "rev-vdW-DF2": 0.34, "optB88-vdW": 0.39, "HSE06-D3(BJ)": 0.38, "ωB97M-V": 0.58, "spread": "0.24 eV (56%)"}, "reaction_energy_with_the_by_product_in_the_gas_eV": {"r²SCAN+rVV10": -1.41, "rev-vdW-DF2": -1.07, "optB88-vdW": -1.36, "HSE06-D3(BJ)": -1.52, "ωB97M-V": -1.38, "spread": "0.45 eV (32%)"}, "desorption_barrier_of_the_by_product_eV": {"r²SCAN+rVV10": 0.82, "rev-vdW-DF2": 0.6, "optB88-vdW": 0.87, "HSE06-D3(BJ)": 0.81, "ωB97M-V": 0.93, "spread": "0.33 eV (40%)"}, "vibrations": "calculated", "log10_prefactor_per_second_at_250_C": 13.3, "notes_on_the_results": {"doubts": ["A neighbouring proton served, and at the path's end its group hasn't got the reacting group's own in return."]}}, "log10_rate_of_the_fastest_reaction_per_site_per_second": {"r²SCAN+rVV10": [4.1, 4.0, 4.0], "rev-vdW-DF2": [4.1, 4.0, 3.7], "optB88-vdW": [4.1, 4.0, 4.0], "HSE06-D3(BJ)": [4.1, 4.0, 4.0], "ωB97M-V": [4.1, 4.0, 4.0], "spread": [0.0, 0.0, 0.3]}, "other_reactions": [{"equation": "Hf(OtBu)₄ → Hf(OtBu)₃* + OtBu*", "doubts": ["Its top is the highest structure on the lowest way through all that DFT's search calculated, and may be no true saddle.", "Some of these results are doubtful; see the notes after them."], "r²SCAN+rVV10": {"reaction_energy_eV": -1.97}, "notes_on_the_results": {"doubts": ["At 250 °C its product mostly falls back.", "Its reaction energy is that of a lower form of the product, to which no way was calculated."]}}]}}, "comparison": {"about": "These are calculated steps on ideal slabs, and no forecast of whether or where a film grows, even where the methods agree. A rule that we built on such steps called 22 of 50 published cases of selective deposition rightly (44%), where always saying “no selectivity” gets 25. What follows comes from the same states as the rates above. The precursor's uptake is how often an empty site gains it for at least a second. Where the bound molecule stays that long, every collision is assumed to count, less any that a calculated saddle before that state turns back. Otherwise it's the collisions times the chance of its likeliest reaction that leaves its central atom there. It has a range where a product can fall back or carry that atom off, or where the whole molecule, if it ignored its neighbours, would fill most sites but leaves within a second, as the further step that uses that state up takes a second or no time. Where r²SCAN+rVV10 has a by-product leave within that second, its calculated exit is the further step, and gives no range.", "log10_of_the_precursor's_uptake_on_Mo(110)_over_that_on_HfO₂": {"r²SCAN+rVV10": [0.0, 0.0, 0.0], "rev-vdW-DF2": [0.0, 0.0, 0.3], "optB88-vdW": [0.0, 0.0, 0.0], "spread": [0.0, 0.0, 0.3]}, "at_250_C": "By r²SCAN+rVV10, on Mo(110) the precursor binds by 3.2 eV and stays, and is assumed to be taken up at every collision, which is an upper limit, as any barrier on its way in is left out. On HfO₂ the precursor is taken up by reacting (O–H* + Hf(OtBu)₄ → O–Hf(OtBu)₃* + tBuOH), at about 10^4 s⁻¹. Its calculated uptake is within tenfold on the two by all 3 methods. It's over 1 s⁻¹ on both by all 3 methods."}, "run_times": {"about": "Measured hours of all the calculations that this pair draws on, most of which other records share. A card is a GPU.", "programs": ["dft", "dft", "PET-MAD-S 1.6.0", "dft-python", "simple-dftd3 1.7"], "r²SCAN+rVV10": {"core_hours": 2513.55}, "rev-vdW-DF2": {"core_hours": 110.43}, "optB88-vdW": {"core_hours": 83.5}, "HSE06-D3(BJ)": {"core_hours": 0.1, "card_hours": 0.17}, "ωB97M-V": {"core_hours": 0.22, "card_hours": 0.57}, "searches, and other runs": {"core_hours": 438.73, "card_hours": 0.14}}}